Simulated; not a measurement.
{"formula": "Na2Se2", "space_group": "P6_3/mmc", "property": "surface energy and band edges", "of": {"face": "(1 0 -1 1)", "termination": "half a plane of Na, with Na at 0.31 Å and Se at 1.13 Å beneath it as cut"}, "method": {"name": "r²SCAN+rVV10 on a slab, with HSE06 for the band edges that are marked so", "program": "dft", "known_error": "In our tests on ten faces, ionisation energies were on average 0.4 eV off in HSE06 and 0.8 in r²SCAN, and up to 1.1 and 1.7 too low (MgO), and seven faces' affinities 0.3 and 0.4 eV off on average, and up to 0.9 and 1.2; the surface energy is untested."}, "notes": ["The cut leaves half of one plane on each side, and a face that ends in a whole plane can have very different values.", "The cut breaks 17.1 Na–Se (2.94 to 3.04 Å) bonds per nm², for the two new faces together.", "The slab is bare and stoichiometric. A learned potential (PET-OMat) chose its cut and starting positions, from which r²SCAN+rVV10 relaxed it, with its middle held. A reconstruction may have been missed."], "caution": "The crystal's structure or ground state is in some doubt; see the notes after the results.", "values": {"surface_energy_J_per_m2": 0.44, "ionisation_energy_eV": 3.42, "electron_affinity_eV": 2.61, "ionisation_energy_hse06_eV": 3.74, "electron_affinity_hse06_eV": 2.33, "gap_at_face_eV": 0.82, "tensile_surface_stress_averaged_over_directions_N_per_m": 0.1, "outer_atoms_move_out_from_slab_middle_A": {"Na": -0.4}}, "structure": {"cell": {"a": 4.626, "c": 10.668}, "sites": [["Na", "2a", 0, 0, 0], ["Na", "2c", "1/3", "2/3", 0.25], ["Se", "4f", "1/3", "2/3", 0.6354]], "relaxed_in": "r²SCAN+rVV10", "starting_structure": "a calculated one from the Materials Project", "slab": {"atoms": 80, "thickness_A": 18.8, "surface_cell": {"a": 9.25, "b": 11.63, "gamma": 78.5}}}, "ground_state": {"method": "r²SCAN+rVV10", "program": "dft", "energy_above_hull_meV_per_atom": 0, "magnetic_order": "none"}, "notes_on_the_results": {"notes": ["The remaining notes are on the crystal's structure and ground state.", "Only estimates put some other structures of this formula higher, so one may still be lower. They rest partly on a stored DFT result in the DFT code's r²SCAN, shifted by a fit to the scale of the DFT code's r²SCAN+rVV10, and partly on a structure that a learned potential relaxed, and DFT didn't.", "At its size, the gap in r²SCAN+rVV10 is typically 20 to 40% too narrow, by our tests, and can be under half the real one."]}, "run_times": {"this_property": ["The learned potential PET-OMat, first guess at the structure, which DFT may not use (8 atoms): 9 s on 4 vCPUs (Intel Xeon).", "The learned potential PET-OMat, screening and relaxations of candidate slabs, 3 runs (at most 128 atoms): from 28 s (1 face) to 5.5 min (14 faces) on 16 vCPUs (AMD EPYC), summing to 7.2 min.", "r²SCAN+rVV10 relaxation in a fixed cell, 6 runs (cell with vacuum): from 14 s (24 atoms, 15 k-points, 4 steps) to 92 s (80 atoms, 6 k-points, 4 steps) on 16 vCPUs, summing to 3.5 min.", "r²SCAN+rVV10 single point, 9 runs: from 11 s (16 atoms, 112 k-points) to 1.7 min (80 atoms, 12 k-points, cell with vacuum) on 16 vCPUs (Intel Xeon), summing to 4.3 min.", "r²SCAN+rVV10 single point, 3 runs: from 14 s (8 atoms, 189 k-points) to 27 s (24 atoms, 8 k-points, cell with vacuum) on 4 vCPUs (Intel Xeon), summing to 59 s.", "r²SCAN+rVV10 single point with band energies, 3 runs (cell with vacuum): from 44 s (40 atoms, 21 k-points, bands at 18 k-points) to 2.7 min (80 atoms, 12 k-points, bands at 14 k-points) on 16 vCPUs (Intel Xeon), summing to 4.4 min.", "r²SCAN+rVV10 single point with band energies, 2 runs (8 atoms, bands at 1 k-point): 4 s (108 k-points) and 5 s (147 k-points) on 4 vCPUs (Intel Xeon).", "HSE06 single point, 4 runs: from 14 s (8 atoms, 108 k-points) to 1.9 min (48 atoms, 4 k-points, cell with vacuum) on 16 vCPUs (Intel Xeon), summing to 4.0 min.", "Together these used 6.3 vCPU-hours.", "These runs were for 3 cuts of its faces together."]}}